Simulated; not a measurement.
{"formula": "Cu2InSnS4", "space_group": "I-42m", "property": "plasma frequency and Fermi velocity", "method": {"name": "r²SCAN", "program": "The DFT code and BoltzTraP2 26.3.1", "known_error": "In our tests on 28 metals, its plasma frequencies missed the measured ones by 13% in the median and were mostly too high, most of all in the magnets Fe and FeSn, at 1.7 and 2.6 times the measured."}, "notes": ["BoltzTraP2 interpolated the bands from 114 irreducible k-points. The sums over the Fermi surface are at 300 K, without spin–orbit coupling. The plasma frequency is Drude's, unscreened. All electrons are taken to have one mean free path λ, which isn't calculated. Correlations that make electrons heavier are left out."], "values": {"plasma_frequency_eV": 1.9, "rms_fermi_velocity_1e5_m_per_s": 2.88, "resistivity_times_mean_free_path_1e-16_ohm_m2": 39.6, "lowest_plasma_frequency_eV": 1.32, "highest_plasma_frequency_eV": 2.14, "resistivity_times_mean_free_path_along_best_axis_1e-16_ohm_m2": 32.7, "resistivity_times_mean_free_path_along_worst_axis_1e-16_ohm_m2": 68.9}, "structure": {"cell": {"a": 5.685, "c": 10.924}, "sites": [["Cu", "4d", 0, 0.5, 0.25], ["In", "2a", 0, 0, 0], ["Sn", "2b", 0, 0, 0.5], ["S", "8i", 0.2402, 0.2402, 0.1439]], "relaxed_in": "r²SCAN", "starting_structure": "a calculated one from the Alexandria database"}, "ground_state": {"method": "r²SCAN", "program": "dft", "energy_above_hull_meV_per_atom": 94, "magnetic_order": "none"}, "notes_on_the_results": {"notes": ["The plasma frequency is 2.14 eV in the ab plane and 1.32 along c, with a root mean square of 1.90. On their own k-mesh, these sums have 0.37 states per eV and atom at the Fermi level.", "The resistivity times λ is 32.7 × 10⁻¹⁶ Ω m² in the ab plane and 68.9 along c, with a harmonic mean of 39.6."]}, "run_times": {"this_property": ["r²SCAN single point with band energies, 2 runs (8 atoms, 245 k-points): 24 s (bands at 50 k-points) and 38 s (bands at 114 k-points) on 4 vCPUs (Intel Xeon).", "r²SCAN single point with band energies (8 atoms, 245 k-points, bands at 320 k-points): 20 s on 16 vCPUs (AMD EPYC).", "BoltzTraP2, band interpolation and Boltzmann transport, 2 runs (8 atoms, 1 band): 2 s (50 irreducible k-points) and 2 s (114 irreducible k-points) on 4 vCPUs (Intel Xeon).", "Together these used 9.7 vCPU-minutes."]}}